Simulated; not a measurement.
{"formula": "KLiNpBr6", "space_group": "P-31c", "property": "Bader charges", "method": {"name": "r²SCAN+U (U = 1 eV on Np), with Bader's analysis of the density", "program": "our DFT code", "known_error": "In our tests on over 100 crystals, our DFT code's and VASP's mean charges of an element differed by 0.01 e in the median, and by about 0.3 e at most, in perchlorates, where our DFT code's match a calculation with all the electrons."}, "notes": ["A Bader charge is not an oxidation state: in a salt it's usually smaller, and in an alloy it also counts how the atoms share the space.", "Our own script averages the atoms' charges, and gives any maximum of the density on a bond between two like atoms of a non-metal or metalloid to those atoms.", "The values leave out spin–orbit coupling.", "The remaining notes are on the crystal's structure and ground state.", "The ground state's moments on neptunium are the spins alone, without the orbital moments that spin–orbit coupling brings. The real moments on neptunium, and their order, may be quite different, or they may vanish.", "With spin–orbit coupling a gap in r²SCAN+U is usually too narrow, so it needn't be nearer the real one than the gap without.", "r²SCAN+U can choose the wrong magnetic order, or give one to a crystal that really has none."], "caution": "The crystal's structure or ground state is in some doubt; see the notes after the results.", "structure": {"cell": {"a": 7.128, "c": 14.418}, "sites": [["K", "2b", 0, 0, 0], ["Li", "2c", "1/3", "2/3", 0.25], ["Np", "2d", "2/3", "1/3", 0.25], ["Br", "12i", -0.0007, 0.3636, 0.64]], "relaxed_in": "r²SCAN+U (U = 1 eV on Np)", "starting_structure": "a calculated one from the Alexandria database"}, "values": {"mean_charges_e": {"K": 0.87, "Li": 0.92, "Np": 2.19, "Br": -0.66}, "mean_basin_volumes_Å3": {"K": 23.0, "Li": 4.0, "Np": 19.6, "Br": 42.9}}, "ground_state": {"method": "r²SCAN+U", "program": "our DFT code", "energy_above_hull_meV_per_atom": 12, "magnetic_order": "ferromagnetic", "kind_of_order_is_decided_in_this_method": false}, "notes_on_the_results": {"notes": ["The basins leave out 4% of the cell, where the density is under 0.001 electrons per bohr³.", "The remaining notes are on the crystal's structure and ground state.", "The magnetic order is undecided, since the lowest states are too close to rank with confidence. The spins lie 7.1 Å or more apart and hardly couple, so they would be paramagnetic at all but the lowest temperatures.", "The gap depends on the order: in r²SCAN+U and on the same k-points, another state, with opposed spins and no net moment, has a gap that is 0.07 eV wider."]}, "run_times": {"this_property": ["Our DFT code, r²SCAN+U single point with Bader charges (18 atoms, 75 k-points, spin-polarised): 42 s on 16 vCPUs (Intel Xeon)."]}}